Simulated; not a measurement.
{"material": "amorphous Hf₅₄Zr₄₆ oxide", "family": "amorphous high-κ oxides", "design": {"base": "Hf", "second": "Zr", "second_percent": 46, "third": null, "third_percent": 0, "fourth": null, "fourth_percent": 0, "nitrogen": 0}, "nominal_atomic_percent": {"Hf": 18.0, "O": 66.67, "Zr": 15.33}, "method": "One cell of this glass, which learned potentials quenched from the melt and DFT then relaxed. One cell's values scatter about the glass's. Springs kept the hot anions from pairing. So fast a quench leaves more disorder than a real glass has, and the composition may really crystallise or unmix. VASP then calculated the cells in r²SCAN+rVV10 at one k-point, without spin. A cell counts as relaxed if no force is over 0.15 eV/Å. A learned potential proposes how the ions follow a strain or a field, and directions in which it slides are pinned. That can leave one cell's modulus a fifth too high. The moduli are Voigt's averages, an upper bound. Neighbours are counted within 1.32 times the cation's usual distance to its three nearest anions, and their means are over the cations. The mean bond length averages each kind of bond's median. The formation energy is from the elements' crystals and molecules, whose runs had their own cutoff and k-meshes, with no correction. The electrons' responses are plain r²SCAN's. The spectrum is of independent electrons on a finer mesh, with the empty bands raised by HSE06's shift. Tauc's line is fitted where α is 30,000 to 200,000 per cm, and no gap is given where it ends well below the cells' lowest transitions. The index is at 633 nm, from ε∞ in a finite field, with that spectrum's dispersion.", "check_against_measurements": {"summary": "Against measurements on dense films and bulk glasses of oxides and oxynitrides, this method's mean error, and its root-mean-square error in a change, were: density 1% low and 5% (45 cases); Young's modulus 18% low and 21% (29 cases); index 1% high and 3% (34 cases); dielectric constant κ 3% low and 37% (76 cases); Tauc gap 13% low and 23% (31 cases, and 1 with no value). Over amorphous materials of all sorts, they were 1% high and 2% for 50 bond lengths, and 1% high and 13% for 53 coordination numbers. No formation energy or thermal conductivity was compared.", "properties": {"density": {"bar": "met", "least_change_taken_as_resolved": "12%"}, "Young's modulus": {"bar": "missed, with an error in a change of 21% (23% among films), against a bar of 11% and 64% for predicting no change", "least_change_taken_as_resolved": "26%"}, "refractive index": {"bar": "missed, with an error in a change of 4.1% among films, against a bar of 3.5% and 19% for predicting no change", "least_change_taken_as_resolved": "7%"}, "dielectric constant κ": {"bar": "missed, with an error in a change of 37% (45% among films), against a bar of 15% and 90% for predicting no change", "least_change_taken_as_resolved": "57%"}, "Tauc gap": {"bar": "missed, with an error in a change of 23%, against a bar of 9% and 39% for predicting no change", "least_change_taken_as_resolved": "26%"}, "mean bond length": {"bar": "missed, with an error in a change of 2.7% among films, against a bar of 2% and 22% for predicting no change", "least_change_taken_as_resolved": "4%"}, "mean coordination number": {"bar": "missed, with an error in a change of 13% (15% among films), against a bar of 10% and 69% for predicting no change", "least_change_taken_as_resolved": "17%"}}}, "known_limit": "In the comparison with measurements, five of nine films with much La or Zr had a calculated κ of 1.6 to 1.8 times the measured one, though two of LaLuO₃ had a third too little. So a rise in κ that comes from adding either may not be real.", "atoms_in_the_cell": {"Hf": 18, "O": 68, "Zr": 16}, "density_g_per_cm3": 7.646, "youngs_modulus_gpa": 148.413, "mean_coordination": 6.618, "mean_bond_length_angstrom": 2.115, "formation_energy_ev_per_atom": -3.699, "static_dielectric_constant": 21.837, "refractive_index": 2.147, "tauc_gap_ev": 5.176, "bulk_modulus_gpa": 142.36, "shear_modulus_gpa": 55.952, "electronic_dielectric_constant": 4.464, "hse06_gap_between_levels_at_gamma_ev": 4.937, "failures": [], "structure_from_the_learned_potential": {"cubic_cell_side_angstrom": 10.807, "positions_angstrom": {"Hf": [[1.367, 7.325, 4.506], [1.171, 3.607, 2.952], [2.08, 10.131, 6.452], [4.952, 2.893, 2.84], [10.168, 5.855, 1.361], [6.928, 6.208, 2.552], [2.264, 0.096, 3.508], [3.472, 7.548, 7.692], [2.39, 5.747, 10.291], [8.74, 7.754, 5.305], [7.806, 6.994, 9.905], [4.545, 8.239, 4.166], [9.485, 10.526, 8.095], [6.686, 1.791, 8.464], [8.81, 4.422, 8.218], [7.547, 10.182, 10.585], [2.048, 10.649, 9.558], [8.357, 2.718, 2.465]], "O": [[0.111, 3.024, 4.715], [3.046, 6.981, 0.995], [4.04, 1.035, 2.635], [0.82, 1.17, 10.541], [3.404, 9.723, 0.278], [7.755, 1.127, 1.286], [1.523, 1.756, 2.651], [4.928, 8.232, 6.351], [5.643, 1.114, 6.71], [0.846, 9.435, 4.692], [5.194, 3.545, 4.883], [3.568, 10.157, 5.102], [9.957, 4.395, 2.746], [0.496, 7.188, 2.602], [6.568, 1.707, 3.371], [7.463, 10.644, 7.999], [8.715, 9.679, 1.363], [3.239, 9.584, 8.138], [10.068, 2.786, 8.592], [8.313, 3.344, 4.446], [1.6, 3.976, 9.243], [2.058, 8.057, 6.337], [8.959, 8.762, 9.462], [5.155, 2.73, 0.844], [3.232, 3.886, 3.25], [4.074, 7.094, 9.549], [6.755, 4.206, 2.3], [0.545, 6.884, 0.021], [1.741, 6.72, 8.576], [6.034, 0.642, 9.99], [10.473, 6.84, 5.482], [3.848, 4.418, 10.08], [2.544, 3.469, 6.606], [6.894, 5.61, 8.66], [8.829, 9.208, 3.94], [7.301, 8.114, 6.704], [3.413, 1.353, 9.956], [5.968, 9.955, 1.319], [9.521, 9.314, 6.422], [1.179, 4.541, 1.033], [5.413, 7.586, 2.368], [5.177, 3.108, 8.505], [9.421, 6.44, 8.633], [9.542, 4.731, 10.504], [9.999, 2.437, 1.266], [0.791, 9.293, 10.512], [6.451, 8.477, 9.999], [4.296, 5.724, 6.872], [9.331, 0.886, 3.204], [1.935, 1.208, 7.843], [6.07, 6.543, 4.529], [8.59, 6.366, 3.671], [6.124, 9.523, 4.276], [3.323, 6.635, 4.507], [6.135, 6.092, 0.381], [0.843, 10.173, 2.159], [7.716, 0.389, 5.248], [9.975, 1.036, 6.663], [7.477, 3.217, 9.698], [9.179, 0.465, 9.975], [2.889, 8.831, 3.024], [8.413, 6.809, 1.058], [8.14, 5.603, 6.214], [1.31, 5.176, 4.472], [1.329, 0.882, 5.248], [7.688, 2.996, 7.107], [10.331, 4.363, 6.795], [0.609, 9.721, 8.133]], "Zr": [[0.089, 3.135, 10.354], [6.842, 2.316, 5.389], [10.177, 0.394, 1.113], [0.561, 2.584, 6.642], [4.818, 8.046, 0.448], [5.842, 4.264, 10.295], [3.404, 4.697, 5.222], [6.287, 10.018, 6.291], [0.061, 7.815, 9.045], [1.589, 8.401, 1.369], [4.642, 0.667, 0.655], [7.48, 10.496, 2.947], [9.764, 4.843, 4.897], [10.01, 10.718, 4.915], [6.276, 6.357, 6.547], [3.186, 2.887, 8.592]]}}, "structure_relaxed_by_dft": {"cubic_cell_side_angstrom": 10.775, "positions_angstrom": {"Hf": [[1.375, 7.317, 4.488], [1.165, 3.586, 2.934], [2.077, 10.105, 6.438], [4.937, 2.879, 2.839], [10.119, 5.877, 1.393], [6.905, 6.195, 2.534], [2.26, 0.095, 3.503], [3.455, 7.517, 7.678], [2.367, 5.715, 10.276], [8.694, 7.718, 5.285], [7.79, 6.984, 9.849], [4.534, 8.213, 4.165], [9.459, 10.494, 8.063], [6.678, 1.794, 8.447], [8.797, 4.416, 8.194], [7.521, 10.153, 10.548], [2.046, 10.619, 9.532], [8.329, 2.706, 2.446]], "O": [[0.121, 3.006, 4.69], [3.031, 6.946, 1.006], [4.03, 1.028, 2.646], [0.824, 1.181, 10.498], [3.369, 9.684, 0.289], [7.695, 1.123, 1.27], [1.513, 1.735, 2.612], [4.917, 8.188, 6.345], [5.625, 1.123, 6.702], [0.855, 9.419, 4.694], [5.19, 3.554, 4.866], [3.583, 10.104, 5.096], [9.923, 4.362, 2.718], [0.488, 7.179, 2.596], [6.55, 1.698, 3.367], [7.435, 10.609, 7.988], [8.697, 9.65, 1.35], [3.242, 9.546, 8.124], [10.029, 2.769, 8.557], [8.289, 3.345, 4.424], [1.584, 3.965, 9.199], [2.043, 8.022, 6.326], [8.933, 8.737, 9.422], [5.133, 2.714, 0.85], [3.212, 3.856, 3.239], [4.061, 7.053, 9.525], [6.731, 4.194, 2.27], [0.53, 6.877, 0.025], [1.732, 6.686, 8.557], [6.008, 0.645, 9.961], [10.441, 6.836, 5.448], [3.825, 4.392, 10.069], [2.537, 3.446, 6.589], [6.872, 5.589, 8.63], [8.807, 9.176, 3.918], [7.284, 8.086, 6.724], [3.402, 1.353, 9.941], [5.942, 9.903, 1.314], [9.486, 9.275, 6.399], [1.162, 4.539, 1.021], [5.383, 7.56, 2.37], [5.175, 3.11, 8.505], [9.394, 6.434, 8.574], [9.502, 4.743, 10.461], [9.953, 2.419, 1.244], [0.755, 9.294, 10.482], [6.426, 8.455, 9.95], [4.275, 5.694, 6.864], [9.29, 0.887, 3.185], [1.941, 1.186, 7.814], [6.105, 6.552, 4.518], [8.604, 6.344, 3.605], [6.124, 9.478, 4.275], [3.328, 6.605, 4.502], [6.105, 6.091, 0.385], [0.838, 10.132, 2.168], [7.697, 0.388, 5.25], [9.953, 1.028, 6.635], [7.472, 3.21, 9.687], [9.148, 0.471, 9.938], [2.856, 8.782, 3.044], [8.373, 6.815, 1.041], [8.127, 5.611, 6.17], [1.295, 5.168, 4.446], [1.358, 0.885, 5.227], [7.667, 3.011, 7.089], [10.311, 4.363, 6.772], [0.612, 9.693, 8.098]], "Zr": [[0.072, 3.141, 10.325], [6.835, 2.311, 5.377], [10.167, 0.382, 1.097], [0.568, 2.575, 6.625], [4.809, 7.998, 0.447], [5.827, 4.243, 10.286], [3.392, 4.672, 5.211], [6.25, 9.98, 6.294], [0.068, 7.793, 9.001], [1.586, 8.384, 1.348], [4.626, 0.654, 0.663], [7.453, 10.462, 2.932], [9.748, 4.832, 4.87], [9.967, 10.684, 4.887], [6.257, 6.331, 6.551], [3.182, 2.882, 8.575]]}}, "run_times": ["melt and quench on the learned potential PET-MAD-S 1.6, 6 runs (99 to 102 atoms): 3,356 to 9,513 s each on 4 vCPUs (AMD EPYC, Intel Xeon).", "r²SCAN+rVV10 relaxation in VASP, 6 runs (99 to 102 atoms): 248 to 521 s each on 16 vCPUs (AMD EPYC, Intel Xeon).", "r²SCAN response to a field in VASP, 4 runs (99 to 102 atoms): 916 to 1,454 s each on 16 vCPUs (Intel Xeon).", "r²SCAN+rVV10 force constants in VASP, 4 runs (99 to 102 atoms): 518 to 755 s each on 16 vCPUs (AMD EPYC, Intel Xeon).", "r²SCAN+rVV10 elastic constants in VASP, 6 runs (99 to 102 atoms): 840 to 8,031 s each on 16 vCPUs (AMD EPYC, Intel Xeon).", "HSE06 levels in VASP, 4 runs (99 to 102 atoms): 173 to 341 s each on 16 vCPUs (AMD EPYC, Intel Xeon).", "r²SCAN optical spectrum in VASP, 4 runs (99 to 102 atoms): 589 to 1,135 s each on 16 vCPUs (AMD EPYC, Intel Xeon)."]}